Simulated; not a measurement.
{"formula": "NiCrSe4", "space_group": "P2/m", "property": "one free layer's structure and bands, and the energy to peel it off the crystal", "method": {"name": "r²SCAN+rVV10", "program": "dft", "known_error": "Layers with moments or a Hubbard U are all but untested against measurement, and in our tests of r²SCAN+rVV10 on others its exfoliation energies lay within the wide scatter of measurements for three crystals and 35% under the one measurement for a fourth, and of gapless layers only graphene has been compared, whose work function it put 0.3 eV too low."}, "notes": ["Energies are for each Å² that the layer has in the crystal.", "The layer's values leave out spin–orbit coupling.", "The free layer keeps the order of spins that it has within the crystal, and no other was tried.", "r²SCAN can give a metal moments that the real one lacks, so the layer's may be false, and so may the bands that it has with them.", "The shortest contact between the crystal's layers is Se–Se.", "The layer was relaxed with about 14 Å of vacuum between its images, keeping its symmetry, and wasn't tested for distortions or unstable vibrations. Its cell is converged to about 0.3% by its stress, with any steps made between relaxations in fixed cells.", "The space group and the ground state are the bulk crystal's, as are the sizes of the errors in the later notes, though their warnings about the method hold for the layer too.", "The remaining notes are on the crystal's structure and ground state.", "Without a U, r²SCAN+rVV10 can turn an insulating sulfide or selenide with moments into a metal, as r²SCAN did GaV₄S₈ in our tests, though most such metals had no gap in HSE06 either.", "r²SCAN+rVV10 can give a metal moments that are too large, or that the real one lacks, and can choose the wrong order."], "caution": "Some of these results are doubtful; see the notes after them.", "values": {"exfoliation_energy_meV_per_Å2": 27.2, "exfoliation_energy_meV_per_atom": 99, "exfoliation_energy_without_relaxing_the_layer_meV_per_Å2": 37.2, "layer_band_gap_eV": 0.0, "layer_states_at_fermi_level_per_eV_per_atom": 0.28, "layer_work_function_eV": 5.76, "layer_magnetic_order": "antiferromagnetic", "layer_thickness_between_outermost_nuclei_Å": 2.92, "layer_strain_when_freed_percent": {"least": -5.0, "greatest": -2.9}, "layer_spacing_in_the_crystal_Å": 5.29, "shortest_contact_between_layers_Å": 3.3}, "structure": {"free_layer": {"layer_group_in_its_standard_setting": "p2/m11", "cell": {"a": 3.405, "b": 11.881, "gamma": 90.0}, "columns": ["element", "x", "y", "height_Å", "moment_within_its_sphere_μB"], "atoms": [["Ni", 0.0, 0.0, 0.0, 0.0], ["Ni", 0.0, 0.5, 0.0, 0.0], ["Cr", 0.5, 0.25, 0.0, 2.67], ["Cr", 0.5, 0.75, 0.0, -2.67], ["Se", 0.0, 0.161, -1.462, -0.12], ["Se", 0.0, 0.661, -1.462, 0.12], ["Se", 0.5, 0.4232, -1.383, -0.03], ["Se", 0.5, 0.9232, -1.383, 0.03], ["Se", 0.5, 0.0768, 1.383, -0.03], ["Se", 0.5, 0.5768, 1.383, 0.03], ["Se", 0.0, 0.339, 1.462, -0.12], ["Se", 0.0, 0.839, 1.462, 0.12]], "relaxed_in": "r²SCAN+rVV10"}, "bulk_crystal": {"cell": {"a": 5.289, "b": 3.586, "c": 6.116, "beta": 89.73}, "sites": [["Ni", "1a", 0, 0, 0], ["Cr", "1f", 0, 0.5, 0.5], ["Se", "2m", 0.26, 0, 0.3282], ["Se", "2n", 0.2362, 0.5, 0.848]], "relaxed_in": "r²SCAN+rVV10", "starting_structure": "a calculated one from the Alexandria database"}}, "ground_state": {"method": "r²SCAN+rVV10", "program": "dft", "energy_above_hull_meV_per_atom": 42, "magnetic_order": "antiferromagnetic", "kind_of_order_is_decided_in_this_method": false}, "notes_on_the_results": {"notes": ["The cell given is the layer's magnetic one, with 2 times the area of its chemical cell.", "The layer's energy falls unusually far as it relaxes. That may mean that its electrons have settled in another state than the crystal's, and then its values are false.", "The remaining notes are on the crystal's structure and ground state.", "The magnetic order is undecided, since the lowest states are too close to rank with confidence."]}, "run_times": {"this_property": ["r²SCAN+rVV10 single point, 12 runs (12 atoms, spin-polarised): from 28 s (80 k-points, cell with vacuum) to 2.2 min (1,040 k-points) on 16 vCPUs (AMD EPYC), summing to 17 min.", "r²SCAN+rVV10 relaxation in a fixed cell, 7 runs (12 atoms, 80 k-points, spin-polarised, cell with vacuum): from 30 s to 46 s (both of those: 4 steps) on 16 vCPUs (AMD EPYC), summing to 4.2 min.", "r²SCAN+rVV10 single point with band energies (12 atoms, 80 k-points, bands at 124 k-points, spin-polarised, cell with vacuum): 55 s on 16 vCPUs (AMD EPYC).", "Together these used 5.8 vCPU-hours."]}}